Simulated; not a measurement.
{"formula": "La2Sc2In2O", "space_group": "I4/mmm", "property": "relaxed structure and formation energy", "method": {"name": "r²SCAN", "program": "dft", "known_error": "On alloys and other crystals with few anions or none in our tests, it missed measured formation enthalpies by 0.05 eV per atom and volumes by 1.5% on average. Its competing phases and elements may have used any of our builds. Put on one zero, their energies agreed within 0.13 meV per atom in nine of ten, but about one magnetic run in fifty ended in another state."}, "notes": ["A learned potential took the relaxation's first steps, and DFT finished it. No distortion of lower symmetry was looked for, except any that an order of spins or orbitals brings, so the crystal may be unstable against one.", "The hull is built from a list of measured and predicted phases of these elements, in the same method. Most of those were relaxed by a learned potential and then loosely by DFT, which in a few left the potential's cell as it was.", "In our tests the cohesive energies of 22 transition metals missed by 0.4 eV per atom on average, and a compound carries its elements' errors in proportion.", "Our list of phases has no other structure of this formula, so none was compared."], "caution": "Some of these results are doubtful; see the notes after them.", "values": {"formation_energy_eV_per_atom": -1.362, "energy_above_hull_meV_per_atom": 0, "cohesive_energy_eV_per_atom": 4.73, "band_gap_eV": 0.0, "states_at_fermi_level_per_eV_per_atom": 0.26, "unenhanced_sommerfeld_coefficient_mJ_per_K2_per_mol_of_atoms": 0.61, "density_g_per_cm3": 5.84, "volume_Å3_per_atom": 24.91, "magnetic_order": "none", "dimensions_of_bonding": 3, "is_polar": false, "nearest_neighbours_Å": {"Sc–O": 2.27, "La–O": 2.76, "Sc–In": 3.09}, "neighbours": {"La": "1 O at 2.76 Å, 5 In (4 at 3.28 and 1 at 3.57 Å) and 4 Sc at 3.58 Å", "Sc": "2 O at 2.27 Å (180° apart), 4 In at 3.09 Å, 4 Sc at 3.22 Å and 4 La at 3.58 Å", "In": "4 Sc at 3.09 Å and 5 La (4 at 3.28 and 1 at 3.57 Å)", "O": "4 Sc at 2.27 Å and 2 La at 2.76 Å [OSc₄La₂ octahedron]"}, "lowest_mixture_of_other_formulas": [{"formula": "Sc3InO", "space_group": "Pm-3m", "share_of_atoms": 0.408, "formation_energy_eV_per_atom": -1.612, "structure_is_from": "OQMD"}, {"formula": "La5In3", "space_group": "I4/mcm", "share_of_atoms": 0.327, "formation_energy_eV_per_atom": -0.547, "structure_is_by_analogy": true}, {"formula": "LaIn", "space_group": "I4/mmm", "share_of_atoms": 0.163, "formation_energy_eV_per_atom": -0.66, "structure_is_from": "our own calculations"}, {"formula": "Sc2O3", "space_group": "Ia-3", "share_of_atoms": 0.102, "formation_energy_eV_per_atom": -3.857, "structure_is_from": "the Materials Project"}], "energy_above_that_mixture_meV_per_atom": -24}, "structure": {"cell": {"a": 4.549, "c": 16.854}, "sites": [["La", "4e", 0, 0, 0.1638], ["Sc", "4c", 0, 0.5, 0], ["In", "4e", 0, 0, 0.3758], ["O", "2a", 0, 0, 0]], "relaxed_in": "r²SCAN", "before_relaxation": {"source": "a guess, made by putting other elements into another crystal's structure, and relaxing or resizing it with learned potentials", "space_group": "I4/mmm", "cell": {"a": 4.513, "c": 16.933}, "sites": [["La", "4e", 0, 0, 0.1692], ["Sc", "4c", 0, 0.5, 0], ["In", "4e", 0, 0, 0.3758], ["O", "2a", 0, 0, 0]]}}, "notes_on_the_results": {"notes": ["The states at the Fermi level are averaged over about 0.1 eV. Its bands overlap so little that this average may be what gives it most of them, so they and the Sommerfeld coefficient are only rough.", "The formation energy is relative to double hcp La, hcp Sc (ferromagnetic in r²SCAN, unlike the real metal; the moments lower that metal by about 40 meV per Sc atom), tetragonal In and O₂ molecules.", "The relaxed crystal is itself among the listed phases, one built by analogy with a form of La₂Sc₂Ga₂O.", "No lower state came from starting with parallel or opposed spins.", "It has no gap, as the valence and conduction bands overlap, by at least 0.17 eV."]}, "run_times": {"relaxation_and_ground_state": ["The learned potential PET-MAD, first guess at the structure, which DFT may not use (7 atoms): 16 s on 4 vCPUs (AMD EPYC).", "r²SCAN single point, 10 runs: from 6 s (7 atoms, 243 k-points, light settings) to 29 s (14 atoms, 128 k-points, spin-polarised, light settings) on 4 vCPUs (AMD EPYC), summing to 2.4 min.", "r²SCAN single point, 2 runs (14 atoms, 128 k-points, spin-polarised, light settings): 11 to 13 s each on 16 vCPUs (AMD EPYC).", "r²SCAN relaxation (7 atoms, 243 k-points, 6 steps): 15 s on 4 vCPUs (AMD EPYC).", "r²SCAN single point with band energies, 3 runs (7 atoms, 243 k-points): from 10 s (bands at 45 k-points) to 12 s (bands at 20 k-points) on 4 vCPUs (AMD EPYC), summing to 34 s.", "r²SCAN single point with band energies (7 atoms, 243 k-points, bands at 389 k-points): 10 s on 16 vCPUs (AMD EPYC).", "Together these used 23 vCPU-minutes."]}}